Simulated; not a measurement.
{"formula": "K3CoO3", "space_group": "P6_3/m", "property": "orbital make-up of the electronic states", "method": {"name": "r²SCAN+U (U = 2.3 eV on Co), with Löwdin's projections of the states", "program": "our DFT code", "known_error": "In our tests on eleven compounds of Cr to Ni, VASP's U, which acts on other orbitals than our DFT code's, gave the d states 1 to 9 points more of the valence edge, in one made the lowest empty state another band's, and moved the d states' centre up by up to 0.4 eV and the anion's p down by up to 0.6 in the five where those were compared, while another choice of orbitals often changes a share by 10 to 60% of itself."}, "notes": ["Our DFT code projects the states on free atoms' orbitals, made orthogonal by Löwdin's method, and our own script averages over energy, so counts and shares are approximate.", "A shell's centre is the mean energy of the middle 80% of its filled states, over all its element's atoms, and its marks are the means around their 10% and 90% points. Its count includes its share of the bonds, so a formally empty shell has one too.", "What a shell has below the lowest energy that is counted, as in the 2s bands of N, O and F, is left out, so its count can be short.", "Energies are from the valence-band top, and states are counted down to −12 eV, or −17 for K 3p. A shell may have gaps between its marks, so its centre is a mean and needn't be a level. Weight in a distant band can pull a mark far out, and the centre too.", "The U lowers the filled states of the shell that it acts on and raises the empty ones, so these figures depend on its size.", "The shares of the highest filled and the lowest empty state are means over any states that are degenerate with them. Those within 0.3 eV can differ, since a flatter band nearby can outweigh that state.", "The rest of the states lies in shells that aren't named, such as most elements' outer s, or in no orbital, as between the atoms. Most metals' empty p shells aren't projected on, so their neighbours' counts and shares take in part of that weight.", "The remaining notes are on the crystal's structure and ground state.", "In our tests on oxides, the gap in r²SCAN with a U missed measured ones by 0.5 eV on average, and was about as often too wide as too narrow.", "r²SCAN+U can choose the wrong magnetic order, or give one to a crystal that really has none."], "caution": "The crystal's structure or ground state is in some doubt; see the notes after the results.", "values": {"filled_shells": {"K 3p": {"electrons_per_atom": 6.0, "centre_eV": -12.86, "lower_mark_eV": -13.1, "upper_mark_eV": -12.7}, "Co 3d": {"electrons_per_atom": 6.9, "centre_eV": -4.26, "lower_mark_eV": -5.9, "upper_mark_eV": -1.1}, "O 2p": {"electrons_per_atom": 5.2, "centre_eV": -1.82, "lower_mark_eV": -3.6, "upper_mark_eV": -0.5}}, "shares_within_0.3_eV_of_the_valence_band_top_percent": {"O 2p": 74, "Co 3d": 21, "the rest": 5}, "shares_within_0.3_eV_of_the_conduction_band_bottom_percent": {"Co 3d": 72, "O 2p": 21, "the rest": 7}, "shares_of_the_highest_filled_state_percent": {"O 2p": 77, "Co 3d": 20, "the rest": 3}, "shares_of_the_lowest_empty_state_percent": {"Co 3d": 76, "O 2p": 19, "the rest": 5}, "other_spins_edge_below_the_valence_band_top_eV": 0.61, "other_spins_edge_above_the_conduction_band_bottom_eV": 0.1, "top_and_bottom_have_opposite_spins": true}, "structure": {"cell": {"a": 7.679, "c": 5.488}, "sites": [["K", "6h", 0.3642, 0.0953, 0.25], ["Co", "2c", "1/3", "2/3", 0.25], ["O", "6h", 0.1189, 0.696, 0.25]], "relaxed_in": "r²SCAN+U (U = 2.3 eV on Co)", "starting_structure": "a calculated one, made by putting other elements into a structure from the Materials Project or the Crystallography Open Database and relaxing it with the learned potential PET-OMat"}, "ground_state": {"method": "r²SCAN+U", "program": "our DFT code", "energy_above_hull_meV_per_atom": 13, "magnetic_order": "ferromagnetic"}, "notes_on_the_results": {"notes": ["The highest energy at which K 3p holds most of the states is −12.64 eV, and the next band begins 6.60 eV above that.", "The remaining notes are on the crystal's structure and ground state.", "The crystal lies 13 meV per atom above another structure of this formula, one built by analogy with a form of K₃MnO₃, in space group C2/m.", "The electrons with a U may settle in several states, and this is the lowest that a search found in this cell."]}, "run_times": {"this_property": ["Our DFT code, r²SCAN+U single point with density of states (14 atoms, 80 k-points, 810-point k-mesh for the density of states, spin-polarised): 46 s on 16 vCPUs (Intel Xeon)."]}}